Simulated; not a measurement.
{"formula": "TiFeCo2", "space_group": "Fm-3m", "property": "magnetic ground state among collinear orders", "method": {"name": "r²SCAN", "program": "dft", "known_error": "On metals of V to Ni other than oxides and halides in our tests, it told rightly whether a magnet has a net moment or is an antiferromagnet in 82 of 96, made strong magnets' net moments 14% too large on average, and gave moments to 13 of 22 that have no magnetic order. Its competing phases and elements may have used any of our builds. Put on one zero, their energies agreed within 0.13 meV per atom in nine of ten, but about one magnetic run in fifty ended in another state."}, "notes": ["The moments are spins alone, and a site's is that within a sphere whose radius is about 0.4 of its atom's shortest bond.", "The polarisation is averaged over about 0.1 eV.", "Moments that are too large can reverse the polarisation's sign, as they do in iron.", "r²SCAN puts the magnetic metals Cr, Fe and Co too low in energy beside many of their compounds, so one that has been made can seem unstable, most of all where that element is among its competing phases.", "In our tests r²SCAN made most magnetic metals' net moments too large, a few by over half. A weak moment can be several times too large, and even a large one may not be real."], "caution": "Some of these results are doubtful; see the notes after them.", "values": {"magnetic_order": "ferromagnetic", "kind_of_order_is_decided_in_this_method": true, "net_moment_μB_per_formula_unit": 5.72, "magnetisation_T": 1.35, "site_moments_μB": {"Ti": -0.33, "Fe": 3.17, "Co": 1.68}, "spin_polarisation_at_fermi_level_percent": 56, "list_of_orders": [{"order": "parallel spins", "energy_meV_per_magnetic_atom": 0}, {"order": "spins opposed in 1/4 of the Co–Fe pairs at 2.52 Å and 1/3 of the Co–Co pairs at 2.91 Å", "energy_meV_per_magnetic_atom": 165}, {"order": "spins opposed in 1/4 of the Co–Fe pairs at 2.52 Å and half of the Co–Co pairs at 2.91 Å", "energy_meV_per_magnetic_atom": 174}]}, "structure": {"cell": {"a": 5.823}, "sites": [["Ti", "4a", 0, 0, 0], ["Fe", "4b", 0.5, 0.5, 0.5], ["Co", "8c", 0.25, 0.25, 0.25]], "relaxed_in": "r²SCAN", "starting_structure": "a calculated one from the Alexandria database"}, "ground_state": {"method": "r²SCAN", "program": "dft", "energy_above_hull_meV_per_atom": 7}, "notes_on_the_results": {"notes": ["By their coarse meshes of k-points, the list's energies can be several meV off.", "The opposed moments on Ti are too small to count in the order's name, and over 0.5 μB they would make it ferrimagnetic.", "This is the lowest state found from ten collinear starts. The list's distances and energies, per Fe or Co atom, are from rougher runs with fewer k-points, on the structure relaxed from parallel spins. With the two compared states relaxed and with the full k-points, the best other state (spins opposed in 1/4 of the Co–Fe pairs at 2.52 Å and half of Co–Co at 2.91 Å) lies 168 meV per Fe or Co atom higher. The list leaves out further states, from +276 up."]}}